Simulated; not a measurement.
{"formula": "Tl2HfSe3", "space_group": "P2_1/m", "property": "point defect", "of": {"defect": "interstitial Tl"}, "method": {"name": "DD-RSH-CAM supercell at one k-point, with the atoms held where r²SCAN+rVV10 left them after a search in PBEsol, and corrected for its size", "program": "VASP 6.6.1, with our DFT code for the band gap and the permittivities, our DFT code for the step to the valence-band top, and pydefect 0.10.1 for the correction", "known_error": "This sort of defect wasn't checked systematically, but donors' levels deeper than 0.1 eV were 0.4 eV from measured ones on average, and anion vacancies' 0.2 eV. Any check of this hybrid's levels against measurement, here or in the notes, used r²SCAN's step from the supercell's highest filled level to the valence-band top. None was repeated with the hybrid's own step, which is used here. That step is calculated in our DFT code, and is taken to be the same in VASP."}, "notes": ["Charges from +1 to −3 were calculated, in a supercell of 48 atoms whose images lie 11.3 Å apart. There, at one mean-value k-point, away from Γ, VASP relaxed 13 defect structures with PBEsol, and then, with r²SCAN+rVV10, the best at each charge that the defect held. A relaxation stops, often at its first step in the second functional, once it is predicted to gain under 4 meV more in the first or 8 meV in the second, and that gain is counted. One that runs out of steps may have up to 50 meV left. The size correction (after Kumagai and Oba) uses a static permittivity of 21 to 29 by axis.", "Only its likeliest places were calculated, so a lower one may have been missed. Only the nearest neighbours are listed, so longer bonds may be left out.", "The remaining notes are on the crystal's structure and ground state.", "Without spin–orbit coupling, a narrow gap in r²SCAN+rVV10 of a compound of Sb, Te, Hg or Tl can be too wide as well as too narrow.", "With spin–orbit coupling a gap in r²SCAN+rVV10 is usually too narrow, so it needn't be nearer the real one than the gap without."], "caution": "Some of these results are doubtful; see the notes after them.", "values": {"host_band_gap_eV": 1.09, "stable_charges": [1, -1], "further_charges_may_be_stable": true, "transition_levels": [{"charges": "+1/-1", "above_valence_band_eV": 0.87, "below_conduction_band_eV": 0.22}]}, "structure": {"cell": {"a": 8.146, "b": 3.882, "c": 10.623, "beta": 97.39}, "sites": [["Tl", "2e", 0.0639, 0.25, 0.1587], ["Tl", "2e", 0.7504, 0.25, 0.5038], ["Hf", "2e", 0.4101, 0.25, 0.8345], ["Se", "2e", 0.1307, 0.25, 0.69], ["Se", "2e", 0.4526, 0.25, 0.2891], ["Se", "2e", 0.6913, 0.25, 0.0139]], "relaxed_in": "r²SCAN+rVV10", "starting_structure": "a measured one from the Crystallography Open Database"}, "ground_state": {"method": "r²SCAN+rVV10", "program": "our DFT code", "energy_above_hull_meV_per_atom": 0, "magnetic_order": "none"}, "notes_on_the_results": {"notes": ["VASP then ran DD-RSH-CAM on four of the defect's structures and on the perfect cell, with the atoms held. Those are the states that were stable in r²SCAN or might become so, and the hybrid hasn't tested any other charge. The valence-band top is the perfect cell's highest level, moved by DD-RSH-CAM's own step from its k-point to the true top, and the gap of 1.1 eV is DD-RSH-CAM's by our DFT code. These values leave out spin–orbit coupling, which narrows the ground state's gap by 0.13 eV. The step from the perfect cell's highest filled level to the valence-band top is 0.40 eV, by two DD-RSH-CAM runs in our DFT code on r²SCAN+rVV10's structures: the perfect supercell at its one k-point, and the crystal's own cell on a k-mesh. Having only one k-point shifts that level, usually downwards through the exact exchange, and counting the step from it cancels that error. DD-RSH-CAM's share of exact exchange falls from 100% at short range to 11% at long range, which is the inverse of the crystal's electronic permittivity, and is half way between at 0.4 Å. Where a band edge is made of d levels whose shell isn't full, DD-RSH-CAM's gap can be far too wide: by 1 to 3 eV in the monoxides from MnO to NiO (Liu et al., 2020, J. Phys.: Condens. Matter 32, 015502). In our tests it is 0.7 eV too wide in TiO₂, whose shell is empty, and in LiCoO₂, whose cobalt has no moment, it is 6.5 eV where HSE06 gives 4.2.", "As the Fermi level rises through the gap, the defect's charge goes from +1 to −1. (+1/−1) lies 0.87 eV above the valence-band top and 0.22 eV below the conduction-band bottom. It takes more than one electron at once, but there the charge 0 lies 0.01 eV higher, so near that a negative U isn't shown.", "Counting from the valence-band top, the study from r²SCAN+rVV10's energies, in HSE06's gap of 1.0 eV, has (+1/−1) at 0.77 eV. That puts (+1/−1) 0.26 eV below HSE06's conduction-band bottom. Not all of that study's levels are settled.", "At a charge of +1, it has 4 Se at 2.91 to 3.26 Å and 4 Tl at 3.02 to 3.51 Å, and 2 Tl atoms have moved 0.6 to 0.7 Å away from it. At a charge of −1, it has 2 Se at 2.96 to 2.99 Å and 4 Tl at 3.04 to 3.26 Å, and 2 Tl atoms have moved 1.2 to 1.3 Å away from it."]}, "run_times": {"this_property": ["Our DFT code, r²SCAN DFPT permittivity and Born charges with their ground state (12 atoms, 120 k-points, further k-points of its own for the field's response): 9 s on one H100 GPU.", "Our DFT code, RPA@r²SCAN dielectric matrix at one q-point with its ground state (12 atoms, 2 k-points, 1,390 empty bands, 150 eV screening cutoff): 62 s on 16 vCPUs (Intel Xeon).", "Our DFT code, DD-RSH-CAM single point (12 atoms, 48 k-points): 7.3 min on 16 vCPUs (Intel Xeon).", "Our DFT code, DD-RSH-CAM's screened stand-in single point with band energies (12 atoms, 48 k-points, bands at 1 k-point): 8.4 min on 16 vCPUs (Intel Xeon).", "Our DFT code, r²SCAN single point, 2 runs (12 atoms): 16 s (30 k-points) and 35 s (120 k-points) on 4 vCPUs (AMD EPYC).", "Our DFT code, r²SCAN single point with band energies (12 atoms, 72 k-points, bands at 137 k-points): 18 s on 16 vCPUs (AMD EPYC).", "Our DFT code, r²SCAN single point with band energies (12 atoms, 72 k-points, bands at 28 k-points): 30 s on 4 vCPUs (AMD EPYC).", "Our DFT code, HSE06 single point with band energies (12 atoms, 48 k-points, bands at 1 k-point): 3.3 min on 16 vCPUs (AMD EPYC).", "Our DFT code, r²SCAN single point with band energies (12 atoms, 70 k-points, bands at 4 k-points): 19 s on 4 vCPUs (AMD EPYC).", "Our DFT code, r²SCAN DFPT Γ-point phonons, permittivity and Born charges with their ground state (12 atoms, 72 k-points, 270-point k-mesh for the density and further k-points of its own for the field's response): 11 s on one H100 GPU.", "pydefect, finite-size charge corrections, 19 runs: 2 to 3 s each on 4 vCPUs, summing to 39 s.", "Our DFT code, DD-RSH-CAM single point of the perfect supercell for the step to the valence-band top (48 atoms, 1 k-point): 22 s on 16 vCPUs (Intel Xeon).", "Our DFT code, DD-RSH-CAM single point with band edges for the step to the valence-band top (12 atoms, 63 k-points): 28 s on 16 vCPUs (Intel Xeon).", "Its runs, timed or not, include those on the perfect crystal, and the semilocal search for the defect's structures."]}}